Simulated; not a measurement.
{"formula": "Hf3Al3C", "space_group": "Fd-3m", "property": "Bader charges", "method": {"name": "r²SCAN, with Bader's analysis of the density", "program": "our DFT code", "known_error": "In our tests on over 100 crystals, our DFT code's and VASP's mean charges of an element differed by 0.01 e in the median, and by about 0.3 e at most, in perchlorates, where our DFT code's match a calculation with all the electrons."}, "notes": ["Sites are numbered by element in the order of the structure's list, and are given only where an element's atoms differ by 0.05 e or more.", "A Bader charge is not an oxidation state: in a salt it's usually smaller, and in an alloy it also counts how the atoms share the space.", "Our own script averages the atoms' charges, and gives any maximum of the density on a bond between two like atoms of a non-metal or metalloid to those atoms.", "Electrons between the atoms, as in an electride, count as an atom's unless the density has a maximum there.", "The values leave out spin–orbit coupling."], "structure": {"origin_choice": 2, "cell": {"a": 12.241}, "sites": [["Hf", "48f", 0.4406, 0.125, 0.125], ["Al", "16c", 0, 0, 0], ["Al", "32e", 0.2105, 0.2105, 0.2105], ["C", "16d", 0.5, 0.5, 0.5]], "relaxed_in": "r²SCAN", "starting_structure": "a calculated one from the Alexandria database"}, "values": {"mean_charges_e": {"Hf": 1.36, "Al": -0.62, "C": -2.22}, "charges_of_unlike_sites_e": {"Al1": -0.54, "Al2": -0.65}, "mean_basin_volumes_Å3": {"Hf": 15.0, "Al": 18.7, "C": 13.8}}, "ground_state": {"method": "r²SCAN", "program": "our DFT code", "energy_above_hull_meV_per_atom": 84, "magnetic_order": "none"}, "run_times": {"this_property": ["Our DFT code, r²SCAN single point with Bader charges (28 atoms, 6×6×6 k-mesh): 27 s on 16 vCPUs (AMD EPYC)."]}}